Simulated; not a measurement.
{"title": "Later ligand exchange, on amorphous SiO₂ with 4.1 OH per nm²: first GaCl₃ monomer binds at O–H and loses Cl as HCl; and in this step the grafted group loses Cl as HCl to another O–H", "sort": "later ligand exchange", "process": "Steps of this sort occur in a precursor's half-cycle of atomic layer deposition. These molecules and this surface are one of many combinations that were calculated for comparison, and need not be a working process.", "equation": "O–H* + O–GaCl₂* → (O)₂GaCl* + HCl", "notation": "A star marks what is bound to the surface. The atoms before a grafted atom count the surface's hydrogens that its ligands have taken, and it may be bonded to more.", "surface": "amorphous SiO₂ with 4.1 OH per nm², carrying the product of O–H* + GaCl₃ → O–GaCl₂* + HCl. Its Ga atom is bonded to one O and one OH of the face's own", "molecules": ["GaCl₃, gallium trichloride", "HCl, hydrogen chloride"], "series": [{"series": "on several surfaces: first GaCl₃ monomer binds at X–H and loses Cl as HCl; and in this step the grafted group loses Cl as HCl to another X–H", "what_changes": "the surface", "here": "amorphous SiO₂ with 4.1 OH per nm²"}, {"series": "on amorphous SiO₂ with 4.1 OH per nm²: first MCl₃ binds at O–H and loses Cl as HCl; and in this step the grafted group loses Cl as HCl to another O–H", "what_changes": "the central atom M", "here": "Ga"}, {"series": "on amorphous SiO₂ with 4.1 OH per nm²: first GaL₃ binds at O–H and loses L as HL; and in this step the grafted group loses L as HL to another O–H", "what_changes": "the ligand L", "here": "Cl"}], "method": {"slab": "The slab was cut from a glass that the learned potential PET-MAD-S 1.6 quenched from the melt, and that r²SCAN+rVV10 relaxed to zero stress. Its lower part is held, and the cut bonds there are capped with H or OH. That potential chose which silanols to condense, and annealed the top, and r²SCAN+rVV10 then chose among several forms. This is one patch of 1.5 nm² of one glass, whose sites differ from each other and from other patches'. It has strained small rings, and hollows about 5 Å deep. The first exchange was kept to silanols with another Si's within 3.2 Å, so that a second is in reach. For this record DFT relaxed all but the 34 held atoms of the slab's 103 (GaSi₂₉H₁₁O₆₀Cl₂), in a periodic cell of 12.05 by 12.04 Å at 91° (1.45 nm²) that is 25 Å high. Any DFT that went into making the slab beforehand, as for its lattice constants, was done in our DFT code, another plane-wave PAW code.", "dft": "Plane-wave PAW DFT in VASP 6.6.1, with a cutoff of 500 eV, the Γ point alone, Gaussian smearing of 0.01 eV and a dipole correction. Each gas is one molecule in a box, at the same cutoff. The PAW datasets are VASP's Cl_h, Ga_d, H_GW, O_GW_new and Si, whose projectors are applied in real space on slabs. Structures were converged on r²SCAN+rVV10's own forces, to 0.03 eV/Å unless a doubt says otherwise, by our optimiser, in which a learned potential only chooses the next point. Each energy is then a single point from a fresh start, with its total moment held at a whole number. Where a closed shell on a slab had orbitals that polarise easily, or a narrow gap, a start with opposed moments was tried too, and a triplet if that won, if the gap was narrow or, in r²SCAN+rVV10, if one atom had filled and empty levels close together. A molecule with a small gap was tried at other total moments. Other methods began from r²SCAN+rVV10's moments, and on a slab kept an open shell's total. The lowest state is given, and that search can miss a lower one. The values in HSE06-D3(BJ), rev-vdW-DF2 and RPBE are such single points on r²SCAN+rVV10's structures, and not those methods' own minima or saddles. RPBE has no dispersion term, so can put a state that dispersion binds, as it does a large adsorbed molecule, far too high. Short launches in RPBE start each run, seed its spins, and print the charges of r²SCAN+rVV10's orbitals, which they then hold still. Their energies and forces, of which VASP can warn, aren't used.", "search": "Paths were searched with the potential PET-MAD (PET-MAD-S 1.6, learned from r²SCAN without spin), with D3(BJ) added. From 12 choices of reacting atoms it relaxed 239 poses with the bonds half made, tried to climb from 38 of them to saddles, and drove the bonds from 20 other starts, and found 28 paths, repeats included. The choices were of these sorts: at an OH bonded to one Ga and one Si, with that group's own hydrogen; at an OH bonded to one Si, with that group's own hydrogen; at an OH bonded to one Ga and one Si, with the proton of a neighbour, an OH bonded to one Si. A second learned potential made 155 further searches for saddles. 7 of the lowest paths were then tried in DFT. The record gives one that runs downhill from the gas if there is one, and otherwise the lowest, preferring those without side reactions. Each saddle has a negative curvature in DFT, and was followed down on both sides. A lower path, or another reaction altogether, may exist.", "clusters": "A value “on a cluster” is the slab's in HSE06-D3(BJ), plus the named method's less HSE06-D3(BJ)'s on H11Cl2GaO5Si3, which is cut from each structure around the reacting atoms, with H on its 8 cut bonds. A gas is its own cluster. Those runs are PySCF's, all-electron and scalar-relativistic (X2C), with density fitting and no counterpoise correction. The functionals are in x2c-TZVPPall with added diffuse functions, and the VV10 and rVV10 terms are evaluated on densities that were converged without them. Whatever the cluster leaves out, such as most of a molecule's binding by dispersion, stays the hybrid's. As a test of the cut, the change from r²SCAN+rVV10 to HSE06-D3(BJ) in the barrier differs by 0.03 eV between cluster and slab, or 2% of that value. In six other cases, ωB97M-V's values on a cluster lay a mean 0.07 eV (6%) from its values on the whole slab in our DFT code, mostly binding more, and 0.19 eV (25%) for one adsorption.", "zero_point_terms": "They are harmonic, from the vibrations of 10 atoms at and around the reacting bonds, with all the others held. Each is for r²SCAN+rVV10's own states, and needn't suit a method whose value is between others. DFT's are from central differences of 0.03 Å, which soften the turning of an X–H, so that a free H₂'s or HF's reads up to about 200i cm⁻¹. "}, "known_errors": ["This sort of step missed our check against measurements. Against 4 measured apparent activation energies, of silanes with silica's OH and of water with Al–CH₃, with zero-point terms added, r²SCAN+rVV10 was off by 0.27 eV on average (31% of their mean size), and too low in 2. On the same structures the error was 0.26 eV (30%) in HSE06-D3(BJ), 0.28 eV (33%) in rev-vdW-DF2, 0.48 eV (56%) in RPBE. Of 5 differences over 0.3 eV between those cases, r²SCAN+rVV10 had the right sign in 3, and was off by 0.45 eV (55%) on average. One reference was measured in supercritical CO₂, and one is our slope through two measured rates. No barrier of a metal precursor, or on a nitride, was checked. As a rough test of energies, one molecule's ligand exchanges in r²SCAN+rVV10 released this share of a whole cycle's measured heat, which includes the film's condensation: 72% for Al₂O₃. These checks, and any counts of repeated searches, are from calculations in our DFT code, another code. On our DFT code's structures for 81 cases, VASP's barriers and energies differed from that code's by a mean 0.016 eV in r²SCAN+rVV10 (1.4% of their mean size), by 0.009 eV or less in HSE06-D3(BJ) and RPBE (under 1%), and by 0.031 eV in rev-vdW-DF2 (3%). In the 38 quickest of 64 cases that were repeated whole, r²SCAN+rVV10's values differed by a median 0.013 eV (1%). But three of those searches ended with another path or site, and had values up to fourfold, or 1.5 eV, apart.", "In 97 random steps of this kind, searched with one potential, a second search with twice the tries found a path more than 0.1 eV lower, or one with no barrier, in 16, where barriers averaged 0.9 eV. Three slower ones hadn't ended, and neither search can find a mechanism that wasn't among its routes.", "In our DFT code, a finer k-mesh moved barriers and reaction energies by under 0.01 eV on average (under 1%), and by 0.17 eV at most.", "Energies are electronic ones, extrapolated to no smearing, with no zero-point, thermal or entropy terms and no spin–orbit coupling. They hold for this slab and coverage, and the slab's size wasn't varied for this case."], "doubts": ["Some of these results are doubtful; see the notes after them."], "reacting_bonds": {"site_and_mechanism": "at an OH bonded to one Ga and one Si, with the proton of a neighbour, an OH bonded to one Si", "bonds_to_form": ["H99–Cl102"], "bonds_to_break": ["O98–H99"], "pairs_that_the_search_drew_together": ["H97–O98"], "bonds_free_to_break_or_stay": ["Ga101–Cl102", "O96–H97"]}, "outcome": "One saddle was found on the path. The path's largest rise is from the surface before the step to the products apart.", "values": [{"quantity": "barrier", "definition": "The energy of the saddle less that of the surface before the step.", "eV": {"r²SCAN+rVV10": 1.44, "HSE06-D3(BJ)": 1.46, "rev-vdW-DF2": 1.35, "RPBE": 1.32, "ωB97M-V on a cluster": 1.45}, "agreement": "The slab's 3 methods with dispersion span 0.11 eV, or 8% of r²SCAN+rVV10's value.", "zero_point_term_to_add_eV": {"r²SCAN+rVV10": -0.1}}, {"quantity": "reverse barrier, with further reactions", "definition": "The energy of the saddle less that of the path's end. It isn't that of the equation as written, since other bonds have changed too (in the path's end, O92–H99 formed, and H99–Cl102 parted).", "eV": {"r²SCAN+rVV10": 0.36, "HSE06-D3(BJ)": 0.34, "rev-vdW-DF2": 0.32, "RPBE": 0.26, "ωB97M-V on a cluster": 0.26}, "agreement": "The slab's 3 methods with dispersion span 0.04 eV, or 11% of r²SCAN+rVV10's value.", "zero_point_term_to_add_eV": {"r²SCAN+rVV10": -0.04}}, {"quantity": "largest rise", "definition": "Each method's own largest rise from one state to a later one, between the reactants and the products, among the states that it calculated. In r²SCAN+rVV10 it's from the surface before the step to the products apart.", "eV": {"r²SCAN+rVV10": 1.92, "HSE06-D3(BJ)": 1.85, "rev-vdW-DF2": 1.73, "RPBE": 1.32, "ωB97M-V on a cluster": 1.81}, "agreement": "The slab's 3 methods with dispersion span 0.19 eV, or 10% of r²SCAN+rVV10's value.", "zero_point_term_to_add_eV": {"r²SCAN+rVV10": -0.14}}, {"quantity": "reaction energy", "definition": "The energy of the products apart less that of the surface before the step. It's negative where the step releases energy. The surface after was relaxed from this path's end, and may not be in its lowest form.", "eV": {"r²SCAN+rVV10": 1.92, "HSE06-D3(BJ)": 1.85, "rev-vdW-DF2": 1.73, "RPBE": 1.3, "ωB97M-V on a cluster": 1.81}, "agreement": "The slab's 3 methods with dispersion agree on the sign, and span 0.19 eV, or 10% of r²SCAN+rVV10's value. RPBE, without dispersion, has the same sign as r²SCAN+rVV10.", "zero_point_term_to_add_eV": {"r²SCAN+rVV10": -0.14}}, {"quantity": "reaction energy to the lowest product found", "definition": "The same equation's energy, to the lowest product of a separate search over sites and conformers, which a learned potential proposed and DFT relaxed. No path to that product was calculated. This case's series take this value. Its route or site, before it relaxed: at an OH bonded to one Ga and one Si, with that group's own hydrogen. In it O96 is bonded to Si72 and Ga101; Ga101 is bonded to O100, O96, O92 and Cl102. It's the lower of the two in r²SCAN+rVV10, but in RPBE the product of the plain reaction energy lies lower.", "eV": {"r²SCAN+rVV10": 1.8, "HSE06-D3(BJ)": 1.86, "rev-vdW-DF2": 1.7, "RPBE": 1.57}, "agreement": "The slab's 3 methods with dispersion agree on the sign, and span 0.16 eV, or 9% of r²SCAN+rVV10's value. RPBE, without dispersion, has the same sign as r²SCAN+rVV10."}, {"quantity": "reaction energy before anything leaves, with further reactions", "definition": "The energy of the path's end less that of the surface before the step. It isn't that of the equation as written, since other bonds have changed too (in the path's end, O92–H99 formed, and H99–Cl102 parted).", "eV": {"r²SCAN+rVV10": 1.09, "HSE06-D3(BJ)": 1.13, "rev-vdW-DF2": 1.03, "RPBE": 1.06, "ωB97M-V on a cluster": 1.19}, "agreement": "The slab's 3 methods with dispersion agree on the sign, and span 0.10 eV, or 9% of r²SCAN+rVV10's value. RPBE, without dispersion, has the same sign as r²SCAN+rVV10.", "zero_point_term_to_add_eV": {"r²SCAN+rVV10": -0.06}}, {"quantity": "desorption energy of what leaves, with further reactions", "definition": "The energy of the products apart less that of the path's end. It includes the surface's relaxation afterwards, and no barrier to it was searched for. It isn't that of the equation as written, since other bonds have changed too (in the path's end, O92–H99 formed, and H99–Cl102 parted).", "eV": {"r²SCAN+rVV10": 0.84, "HSE06-D3(BJ)": 0.72, "rev-vdW-DF2": 0.7, "RPBE": 0.24, "ωB97M-V on a cluster": 0.61}, "agreement": "The slab's 3 methods with dispersion agree on the sign, and span 0.14 eV, or 17% of r²SCAN+rVV10's value. RPBE, without dispersion, has the same sign as r²SCAN+rVV10.", "zero_point_term_to_add_eV": {"r²SCAN+rVV10": -0.09}}], "rate_constants": {"about": "log₁₀ of rates in s⁻¹ over one saddle at one site, by harmonic transition-state theory. Each takes its method's energies, and r²SCAN+rVV10's quantum vibrations of the atoms that the zero-point terms cover, with those under 50 cm⁻¹ raised to that. The spread is that of the methods with dispersion. It isn't the whole error, since tunnelling, other paths, anharmonic motion and the other atoms' entropy are left out. None is given where a barrier is too low for the theory, or from a molecule that the method binds by under 3kT. They haven't been checked against measurements, and aren't rates of growth or etching.", "tables": [{"of": "From the surface before the step over the saddle. The products lie above this saddle, so the whole step can be far slower.", "rates": [{"celsius": 100, "log10_per_second": {"r²SCAN+rVV10": -5.1, "HSE06-D3(BJ)": -5.4, "rev-vdW-DF2": -3.9, "RPBE": -3.5, "ωB97M-V on a cluster": -5.2}, "spread_in_decades": 1.5}, {"celsius": 200, "log10_per_second": {"r²SCAN+rVV10": -1.2, "HSE06-D3(BJ)": -1.4, "rev-vdW-DF2": -0.2, "RPBE": 0.1, "ωB97M-V on a cluster": -1.3}, "spread_in_decades": 1.2}, {"celsius": 300, "log10_per_second": {"r²SCAN+rVV10": 1.3, "HSE06-D3(BJ)": 1.2, "rev-vdW-DF2": 2.2, "RPBE": 2.4, "ωB97M-V on a cluster": 1.3}, "spread_in_decades": 1.0}, {"celsius": 400, "log10_per_second": {"r²SCAN+rVV10": 3.1, "HSE06-D3(BJ)": 3.0, "rev-vdW-DF2": 3.8, "RPBE": 4.1, "ωB97M-V on a cluster": 3.1}, "spread_in_decades": 0.8}]}]}, "notes": ["HSE06-D3(BJ)'s exact exchange is on VASP's coarser grid (PRECFOCK = Fast). "], "states": {"about": "All of these are r²SCAN+rVV10's, unless a key names another method. An atom's number is its place in the cell, and a bonded neighbour is any atom within about 1.3 times the sum of the covalent radii, which at a saddle can be a mere contact. Energies count from the surface before the step, with any arriving gas far away. An imaginary wavenumber is from DFT's curvature along a direction that the optimiser's model gave, so its size is roughly a lower limit. Stiff vibrations are the harmonic ones above 1300 cm⁻¹, of the atoms around the reacting bonds alone. A slab's gap and edges are those of the whole thin slab at its k-points, surface states and underside included, so they aren't the material's own. Where a molecule has no bound empty level, its LUMO is a state of its box. The dipole is the whole cell's, and is positive where its positive end is on top. Bader's charges are from VASP's smooth valence density, in basins that critic2 found, and in tests lay up to 0.23 e from those of our DFT code (about 6% of Si's, and 10% of H's). ", "in_order": [{"state": "the surface before the step", "is": "a minimum", "energy_eV": 0.0, "lengths_Å": {"H99–Cl102": 2.32, "O98–H99": 0.97, "H97–O98": 1.59, "Ga101–Cl102": 2.17, "O96–H97": 1.0}, "stiff_vibrations_per_cm": [2987, 3636], "bonded_neighbours_Å": {"O96": "H97 1.00, Si72 1.66, Ga101 2.01", "H97": "O96 1.00", "O98": "H99 0.97, Si74 1.63", "H99": "O98 0.97", "Ga101": "O100 1.80, O96 2.01, Cl103 2.12, Cl102 2.17", "Cl102": "Ga101 2.17"}, "bader_charges_e": {"O96": -1.5, "H97": 0.72, "O98": -1.47, "H99": 0.69, "Ga101": 1.77, "Cl102": -0.6}, "gap_eV": {"r²SCAN+rVV10": 5.91, "HSE06-D3(BJ)": 6.81}, "band_edges_from_the_vacuum_eV": {"r²SCAN+rVV10": {"highest_filled": -8.29, "lowest_empty": -2.38}, "HSE06-D3(BJ)": {"highest_filled": -8.97, "lowest_empty": -2.16}}, "dipole_e_Å": -0.83}, {"state": "the path's start", "is": "a minimum", "energy_eV": 0.0, "lengths_Å": {"H99–Cl102": 2.3, "O98–H99": 0.97, "H97–O98": 1.59, "Ga101–Cl102": 2.17, "O96–H97": 1.0}}, {"state": "the saddle", "is": "a saddle", "energy_eV": 1.44, "lengths_Å": {"H99–Cl102": 1.3, "O98–H99": 2.3, "H97–O98": 0.99, "Ga101–Cl102": 2.42, "O96–H97": 1.63}, "angles_deg": {"O98–H99–Cl102": 117, "Ga101–Cl102–H99": 100}, "imaginary_wavenumber_per_cm": 450, "stiff_vibrations_per_cm": [2735, 3219], "bonded_neighbours_Å": {"O96": "Si72 1.63, Ga101 1.84", "H97": "O98 0.99", "O98": "H97 0.99, Si74 1.60", "H99": "Cl102 1.30", "Ga101": "O100 1.80, O96 1.84, Cl103 2.12, Cl102 2.42", "Cl102": "H99 1.30, Ga101 2.42"}, "bader_charges_e": {"O96": -1.46, "H97": 0.72, "O98": -1.52, "H99": 0.42, "Ga101": 1.78, "Cl102": -0.3}, "gap_eV": {"r²SCAN+rVV10": 5.83, "HSE06-D3(BJ)": 6.95}, "dipole_e_Å": -0.54}, {"state": "the path's end", "is": "a minimum", "energy_eV": 1.09, "lengths_Å": {"H99–Cl102": 1.68, "O98–H99": 3.78, "H97–O98": 0.99, "Ga101–Cl102": 2.26, "O96–H97": 1.64}, "stiff_vibrations_per_cm": [1602, 3255], "bonded_neighbours_Å": {"O96": "Si72 1.61, Ga101 1.86", "H97": "O98 0.99", "O98": "H97 0.99, Si74 1.58", "H99": "O92 1.11, Cl102 1.68", "Ga101": "O100 1.82, O96 1.86, Cl103 2.13, Cl102 2.26", "Cl102": "H99 1.68, Ga101 2.26"}, "bader_charges_e": {"O96": -1.48, "H97": 0.71, "O98": -1.5, "H99": 0.62, "Ga101": 1.79, "Cl102": -0.56}, "gap_eV": {"r²SCAN+rVV10": 5.27, "HSE06-D3(BJ)": 6.12}, "dipole_e_Å": -1.12, "other_bonds_since_the_reactants": "O92–H99 formed"}, {"state": "the surface after the step", "is": "a minimum", "lengths_Å": {"H97–O98": 0.97, "O96–H97": 1.76}, "stiff_vibrations_per_cm": [3542], "bonded_neighbours_Å": {"O96": "Si72 1.63, Ga101 1.79", "H97": "O98 0.97", "O98": "H97 0.97, Si74 1.60", "Ga101": "O100 1.78, O96 1.79, Cl103 2.07"}, "bader_charges_e": {"O96": -1.44, "H97": 0.72, "O98": -1.51, "Ga101": 1.78}, "gap_eV": {"r²SCAN+rVV10": 5.44, "HSE06-D3(BJ)": 6.74}, "band_edges_from_the_vacuum_eV": {"r²SCAN+rVV10": {"highest_filled": -8.36, "lowest_empty": -2.92}, "HSE06-D3(BJ)": {"highest_filled": -9.3, "lowest_empty": -2.55}}, "dipole_e_Å": -0.62}, {"state": "the leaving gas", "is": "a molecule of HCl", "lengths_Å": {"H99–Cl102": 1.28}, "stiff_vibrations_per_cm": [2969], "bonded_neighbours_Å": {"H99": "Cl102 1.28", "Cl102": "H99 1.28"}, "bader_charges_e": {"H99": 0.28, "Cl102": -0.28}, "homo_lumo_gap_eV": {"r²SCAN+rVV10": 7.8, "HSE06-D3(BJ)": 8.31}}]}, "structures": {"about": "Positions in Å of the reacting groups and the atoms that hold them, with the vacuum along +z. The slab is periodic in its plane, so two bonded atoms may be printed a cell apart. The minima and saddles are r²SCAN+rVV10's.", "the path's start": "Si72 8.26 6.51 14.72; Si74 7.40 1.85 14.80; O92 11.28 0.77 15.79; O96 8.41 5.16 15.67; H97 7.79 4.37 15.71; O98 7.27 2.91 16.04; H99 7.76 2.68 16.85; O100 11.25 5.32 15.87; Ga101 9.89 5.04 17.02; Cl102 9.85 3.00 17.77; Cl103 9.44 6.53 18.46", "the saddle": "Si72 8.23 6.50 14.75; Si74 7.41 1.85 14.81; O92 10.96 0.90 15.90; O96 8.34 5.22 15.74; H97 7.66 3.75 15.93; O98 7.56 2.78 16.10; H99 9.64 2.38 17.00; O100 11.22 5.44 15.96; Ga101 9.72 5.31 16.96; Cl102 10.01 3.14 17.99; Cl103 9.46 6.42 18.74", "the path's end": "Si72 8.26 6.37 14.75; Si74 7.28 1.92 14.87; O92 11.06 0.99 15.84; O96 8.43 5.02 15.63; H97 7.44 3.78 16.01; O98 7.09 2.86 16.13; H99 10.69 1.77 16.53; O100 11.27 5.29 15.83; Ga101 9.82 4.93 16.87; Cl102 10.07 2.84 17.67; Cl103 9.50 6.17 18.58"}, "notes_on_the_results": {"doubts": ["By the path's end, O92–H99 formed, and H99–Cl102 parted too. The equation doesn't show that, and the energies include it."]}, "run_times": ["search for the lowest product with the learned potential PET-MAD and D3(BJ), 2 runs (103 to 105 atoms): 336 to 598 s each on 16 vCPUs (AMD EPYC, Intel Xeon).", "first guesses at the step's saddles with the learned potential PET-MAD and D3(BJ), 2 runs (103 to 105 atoms): 345 to 651 s each on 16 vCPUs (AMD EPYC).", "relaxations with a learned potential, and not DFT, 2 runs (101 to 103 atoms): 6 to 57 s each on one shared H100.", "checks of the proposed structures with the learned potential PET-MAD and D3(BJ), 3 runs (103 to 105 atoms): 48 to 87 s each on 8 vCPUs (AMD EPYC, Intel Xeon).", "search for the step's paths with the learned potential PET-MAD and D3(BJ) (103 atoms): 4,466 s on 16 vCPUs (AMD EPYC).", "searches for saddles and their ends with a learned potential, and not DFT, 3 runs (103 atoms): 19 to 58 s each on one shared H100.", "single points of a molecule or a capped cluster in HSE06-D3(BJ), ωB97M-V, r²SCAN+rVV10, in a triple-zeta basis, in PySCF, 4 runs (20 to 22 atoms): 156 to 429 s each on 16 vCPUs (AMD EPYC).", "single points of a molecule or a capped cluster in HSE06-D3(BJ), ωB97M-V, r²SCAN+rVV10, in a triple-zeta basis, in PySCF (2 atoms): 6 s on 8 vCPUs (AMD EPYC)."]}